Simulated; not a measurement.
{"formula": "SrPd2O4", "space_group": "I4_1/a", "property": "magnetic moments under pressure", "method": {"name": "r²SCAN, from cells of slightly less and more volume with the shape and atoms relaxed, at 0 K", "program": "dft", "known_error": "In our tests of r²SCAN on three strongly magnetic metals, the net moment's fall with pressure was within 12% of the measured one in two of them, but three times too small in YFe₂, and in 29 crystals whose d ln m/d ln V was 1 or more, another meta-GGA found no magnetic order in half, and typically differed by a factor of two in the rest."}, "notes": ["The remaining notes are on the crystal's structure and ground state.", "Without a U, r²SCAN can turn an insulating oxide or halide with moments into a metal.", "r²SCAN can give a metal moments that are too large, or that the real one lacks, and can choose the wrong order."], "values": {"log_moment_slope_with_log_volume": 0.2, "hydrostatic_bulk_modulus_GPa": 103}, "structure": {"origin_choice": 2, "cell": {"a": 6.02, "c": 10.24}, "sites": [["Sr", "4a", 0, 0.25, 0.125], ["Pd", "8d", 0, 0, 0.5], ["O", "16f", 0.1475, 0.0293, 0.3286]], "relaxed_in": "r²SCAN", "starting_structure": "a calculated one from the Alexandria database"}, "ground_state": {"method": "r²SCAN", "program": "dft", "energy_above_hull_meV_per_atom": 48, "magnetic_order": "ferromagnetic"}, "notes_on_the_results": {"notes": ["With 2% less and more volume (steps of 0.02 in ln V), and the shape and atoms relaxed, in the same magnetic order, the pressure changes by +2.16 and −1.97 GPa, which is a bulk modulus of 103 GPa. Each 1% of volume changes a by 0.44% and c by 0.12%.", "The integral of the spin density's size, which is 0.30 μB per atom, changes by −0.57% when squeezed and by +0.24% when stretched, so d ln m/d ln V is 0.20. The net moment changes by −0.010 and +0.002 μB per formula unit."]}, "run_times": {"this_property": ["r²SCAN relaxation in a fixed cell, 5 runs (14 atoms, 8×8×8 k-mesh, spin-polarised): from 14 s to 34 s (both of those: 3 steps) on 16 vCPUs, summing to 1.9 min."]}}